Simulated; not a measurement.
{"formula": "BaAs", "space_group": "C2/m", "property": "orbital make-up of the electronic states", "method": {"name": "r²SCAN+rVV10, with Löwdin's projections of the states", "program": "our DFT code", "known_error": "In our tests on 61 crystals, our DFT code and VASP agreed within 0.05 eV on a centre and 1 point on a share nine times in ten, but another choice of orbitals often changes a share by 10 to 60% of itself, and typically moves a centre by 0.1 eV, or by 0.3 for an early metal's d and 0.7 for a metal's p."}, "notes": ["Our DFT code projects the states on free atoms' orbitals, made orthogonal by Löwdin's method, and our own script averages over energy, so counts and shares are approximate.", "A shell's centre is the mean energy of the middle 80% of its filled states, over all its element's atoms, and its marks are the means around their 10% and 90% points. Its count includes its share of the bonds, so a formally empty shell has one too.", "Energies are from the valence-band top, and states are counted down to −17 eV. A shell may have gaps between its marks, so its centre is a mean and needn't be a level. Weight in a distant band can pull a mark far out, and the centre too.", "The shares of the highest filled and the lowest empty state are means over any states that are degenerate with them. Those within 0.3 eV can differ, since a flatter band nearby can outweigh that state.", "The rest of the states lies in shells that aren't named, such as most elements' outer s, or in no orbital, as between the atoms. Most metals' empty p shells aren't projected on, so their neighbours' counts and shares take in part of that weight.", "The empty d shell of Ba is projected on for the shares, and not for the counts.", "The d shell of Ba is wide enough to take in part of the neighbours' states, so its weight in the filled states can be too high.", "These states are calculated without spin–orbit coupling, which would split Ba 5p."], "caution": "The crystal's structure or ground state is in some doubt; see the notes after the results.", "values": {"filled_shells": {"Ba 5p": {"electrons_per_atom": 6.0, "centre_eV": -14.03, "lower_mark_eV": -14.7, "upper_mark_eV": -13.2}, "As 4s": {"electrons_per_atom": 1.8, "centre_eV": -10.34, "lower_mark_eV": -12.7, "upper_mark_eV": -8.7}, "As 4p": {"electrons_per_atom": 4.5, "centre_eV": -2.4, "lower_mark_eV": -5.2, "upper_mark_eV": -0.9}}, "shares_within_0.3_eV_of_the_valence_band_top_percent": {"As 4p": 86, "Ba 5d": 10, "the rest": 4}, "shares_within_0.3_eV_of_the_conduction_band_bottom_percent": {"Ba 5d": 55, "As 4p": 27, "As 4s": 6, "the rest": 11}, "shares_of_the_highest_filled_state_percent": {"As 4p": 96, "the rest": 4}, "shares_of_the_lowest_empty_state_percent": {"Ba 5d": 37, "As 4p": 33, "As 4s": 12, "the rest": 19}}, "structure": {"cell": {"a": 11.557, "b": 4.567, "c": 5.058, "beta": 99.04}, "sites": [["Ba", "4i", 0.1262, 0, 0.2301], ["As", "4i", 0.4115, 0, 0.3236]], "relaxed_in": "r²SCAN+rVV10", "starting_structure": "a calculated one from the Alexandria database"}, "ground_state": {"method": "r²SCAN+rVV10", "program": "our DFT code", "energy_above_hull_meV_per_atom": 38, "magnetic_order": "none"}, "notes_on_the_results": {"notes": ["The highest energy at which Ba 5p holds most of the states is −13.39 eV, and the next band begins 1.40 eV above that.", "The remaining notes are on the crystal's structure and ground state.", "Another structure of this formula, one built by analogy with a form of SrAs, in space group P-62m, lies 37 meV per atom below the crystal.", "In r²SCAN+rVV10, a gap as narrow as this crystal's is often half the real one, or less."]}, "run_times": {"this_property": ["Our DFT code, r²SCAN+rVV10 single point with density of states, 2 runs (4 atoms, 294 k-points, 1,859-point k-mesh for the density of states): 19 to 22 s each on 16 vCPUs (Intel Xeon).", "Of these, the runs added for the analysis of the shells (methods run: r²SCAN+rVV10) used 5.1 vCPU-minutes.", "Of these, the runs added for the analysis of the band edges (methods run: r²SCAN+rVV10) used 5.9 vCPU-minutes.", "A calculation may also rest on runs that weren't added for it."]}}